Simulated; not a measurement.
{"formula": "GeVO4", "space_group": "Cmmm", "property": "Bader charges", "method": {"name": "r²SCAN+U (U = 1 eV on V), with Bader's analysis of the density", "program": "our DFT code", "known_error": "In our tests on over 100 crystals, our DFT code's and VASP's mean charges of an element differed by 0.01 e in the median, and by about 0.3 e at most, in perchlorates, where our DFT code's match a calculation with all the electrons."}, "notes": ["A Bader charge is not an oxidation state: in a salt it's usually smaller, and in an alloy it also counts how the atoms share the space.", "Our own script averages the atoms' charges, and gives any maximum of the density on a bond between two like atoms of a non-metal or metalloid to those atoms.", "The remaining notes are on the crystal's structure and ground state.", "r²SCAN+U can choose the wrong magnetic order, or give one to a crystal that really has none.", "A U can give moments to a compound with one d electron that really has none, as it does the metal SrVO₃, and VO₂, whose ions really pair."], "values": {"mean_charges_e": {"Ge": 2.57, "V": 2.27, "O": -1.21}, "mean_basin_volumes_Å3": {"Ge": 6.1, "V": 6.7, "O": 11.1}}, "structure": {"cell": {"a": 6.27, "b": 6.276, "c": 2.913}, "sites": [["Ge", "2a", 0, 0, 0], ["V", "2c", 0.5, 0, 0.5], ["O", "4g", 0.2986, 0, 0], ["O", "4j", 0, 0.1958, 0.5]], "relaxed_in": "r²SCAN+U (U = 1 eV on V)", "starting_structure": "a calculated one from the Open Quantum Materials Database"}, "ground_state": {"method": "r²SCAN+U", "program": "our DFT code", "energy_above_hull_meV_per_atom": 4, "magnetic_order": "antiferromagnetic"}, "run_times": {"this_property": ["Our DFT code, r²SCAN+U single point with Bader charges (12 atoms, 576 k-points, spin-polarised): 42 s on 16 vCPUs (Intel Xeon)."]}}